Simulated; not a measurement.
{"formula": "K2CrAs2", "space_group": "Ibam", "property": "magnetic ordering temperature, exchange couplings and magnons", "method": {"name": "r²SCAN linear response, with a classical Monte Carlo", "program": "The DFT code and UppASD 6.0.2"}, "notes": ["The spins are turned slightly, with all the electrons free to relax, and the energy is mapped on E = −Σ J e·e over pairs of unit vectors, so a positive J favours parallel spins.", "The Curie–Weiss temperature is much rougher than an ordering temperature, and can have the wrong sign where couplings compete.", "A coupling's neighbours are the number of such pairs that an atom of its first site has, on average.", "The remaining notes are on the crystal's structure and ground state.", "r²SCAN puts the magnetic metals Cr, Fe and Co too low in energy beside many of their compounds, so one that has been made can seem unstable, most of all where that element is among its competing phases.", "r²SCAN+rVV10 can give a metal moments that are too large, or that the real one lacks, and can choose the wrong order."], "caution": "Some of these results are doubtful; see the notes after them.", "values": {"curie_temperature_K": null, "mean_field_temperature_K": 1320, "curie_weiss_temperature_K": 1320, "model_keeps_the_order": true, "magnon_bandwidth_meV": 574, "spin_wave_stiffness_meV_Å2": 253, "exchange_stiffness_pJ_per_m": 1.4, "mean_spins_with_what_they_induce_μB": {"Cr": 2.0}, "chief_couplings": [{"pair": "Cr–Cr", "distance_Å": 3.16, "neighbours": 2, "J_meV": 146.0}, {"pair": "Cr–Cr", "distance_Å": 6.33, "neighbours": 2, "J_meV": 26.5}, {"pair": "Cr–Cr", "distance_Å": 7.04, "neighbours": 2, "J_meV": 1.4}, {"pair": "Cr–Cr", "distance_Å": 7.49, "neighbours": 4, "J_meV": 0.44}, {"pair": "Cr–Cr", "distance_Å": 9.49, "neighbours": 2, "J_meV": -4.9}]}, "structure": {"cell": {"a": 7.043, "b": 13.219, "c": 6.327}, "sites": [["K", "8j", 0.1579, 0.3498, 0], ["Cr", "4a", 0, 0, 0.25], ["As", "8j", 0.1806, 0.0975, 0]], "relaxed_in": "r²SCAN+rVV10", "starting_structure": "a calculated one from the Open Quantum Materials Database"}, "ground_state": {"method": "r²SCAN+rVV10", "program": "dft", "energy_above_hull_meV_per_atom": 43, "magnetic_order": "ferromagnetic", "kind_of_order_is_decided_in_this_method": false}, "notes_on_the_results": {"notes": ["In this calculation it is a metal. The moment on As (0.34 μB) counts as induced, and not as a spin. Induced moments are by Hirshfeld's partitioning.", "All of one atom's couplings add up to: Cr +341 meV. The model fades them out between 12 and 24 Å, and each sum is of the faded ones, though the chief couplings are given whole.", "In the model this order is stable against every small turn, so no spiral, canting or other order lies lower.", "In a classical Monte Carlo (UppASD) it orders at 288 K, against 1320 K in mean field. Its couplings of over a twentieth of the strongest join the spins only into chains. The Monte Carlo's figure then rests on what little holds the order together, and on the shape of the sample that was simulated, so it isn't given as a value. Whether and where the real crystal orders would also depend on quantum fluctuations and on the anisotropy, which is left out.", "The magnons are from linear spin-wave theory without anisotropy. Their stiffness is the geometric mean of three principal values that run from 67 to 2000 meV Å². The higher magnons would be broadened by the electrons' spin flips.", "The response is on a k-mesh of 384 points, with a smearing of 0.1 eV.", "A metal's distant couplings converge slowly. In our test on 142 metals of up to 16 atoms, by the force theorem, a k-mesh 1.5 times as fine, with the couplings faded out by 36 Å, changed the mean-field temperature by a median 1%. It changed those stiffnesses and magnon speeds that we would give as values by a median 3%, and one in ten by over 14%, and it reversed the order's stability against small turns in 9 of the metals.", "The remaining notes are on the crystal's structure and ground state.", "The magnetic order is undecided, since the lowest states are too close to rank with confidence."]}, "run_times": {"this_property": ["r²SCAN single point (10 atoms, 48 k-points, spin-polarised, light settings): 12 s on 4 vCPUs (Intel Xeon).", "r²SCAN single point with exchange couplings (10 atoms, 384 k-points, spin-polarised): 9.7 min on 8 vCPUs (Intel Xeon).", "UppASD, classical Heisenberg Monte Carlo temperature scan with the model's ground state and spin waves (2 spins and 394 couplings per cell, supercells of some thousands of spins): 2.1 min on 2 vCPUs (AMD EPYC).", "Together these used 82 vCPU-minutes."]}}